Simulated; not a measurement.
{"formula": "HfZr2Ru5Si2", "space_group": "P4/mbm", "property": "plasma frequency and Fermi velocity", "method": {"name": "r²SCAN", "program": "The DFT code and BoltzTraP2 26.3.1", "known_error": "In our tests on 28 metals, its plasma frequencies missed the measured ones by 13% in the median and were mostly too high, most of all in the magnets Fe and FeSn, at 1.7 and 2.6 times the measured."}, "notes": ["BoltzTraP2 interpolated the bands from 1120 irreducible k-points. The sums over the Fermi surface are at 300 K, without spin–orbit coupling. The plasma frequency is Drude's, unscreened. All electrons are taken to have one mean free path λ, which isn't calculated. Correlations that make electrons heavier are left out."], "values": {"plasma_frequency_eV": 1.51, "rms_fermi_velocity_1e5_m_per_s": 2.86, "resistivity_times_mean_free_path_1e-16_ohm_m2": 68.0, "lowest_plasma_frequency_eV": 1.22, "highest_plasma_frequency_eV": 1.96, "resistivity_times_mean_free_path_along_best_axis_1e-16_ohm_m2": 38.7, "resistivity_times_mean_free_path_along_worst_axis_1e-16_ohm_m2": 109}, "structure": {"cell": {"a": 9.82, "c": 3.257}, "sites": [["Hf", "2a", 0, 0, 0], ["Zr", "4g", 0.1735, 0.6735, 0], ["Ru", "2c", 0, 0.5, 0.5], ["Ru", "8j", 0.0699, 0.2126, 0.5], ["Si", "4g", 0.3748, 0.8748, 0]], "relaxed_in": "r²SCAN", "starting_structure": "a calculated one from the Alexandria database"}, "ground_state": {"method": "r²SCAN", "program": "dft", "energy_above_hull_meV_per_atom": 0, "magnetic_order": "none"}, "notes_on_the_results": {"notes": ["The plasma frequency is 1.22 eV in the ab plane and 1.96 along c, with a root mean square of 1.51. On their own k-mesh, these sums have 0.17 states per eV and atom at the Fermi level.", "The resistivity times λ is 109 × 10⁻¹⁶ Ω m² in the ab plane and 38.7 along c, with a harmonic mean of 68.0."]}, "run_times": {"this_property": ["r²SCAN single point with band energies, 10 runs (20 atoms, 144 k-points): from 8 s (bands at 36 k-points) to 97 s (bands at 320 k-points) on 16 vCPUs, summing to 8.6 min.", "BoltzTraP2, band interpolation and Boltzmann transport, 5 runs (20 atoms, 10 bands): from 2 s (36 irreducible k-points) to 8 s (1,120 irreducible k-points) on 4 vCPUs (AMD EPYC), summing to 20 s.", "Together these used 2.3 vCPU-hours."]}}